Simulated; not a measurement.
{"formula": "Tl2YBiSe4", "space_group": "P2/m", "property": "refractive index and optical absorption", "method": {"name": "r²SCAN+rVV10 by independent particles, moved to HSE06's gap, without excitons, local fields, phonons or spin–orbit coupling", "program": "dft", "known_error": "In our test on PbTe, whose gap spin–orbit coupling nearly closes, this method falsely made it a solar cell of 28% efficiency."}, "notes": ["If p, d or f levels of Tl and Bi form a band edge, spin–orbit coupling mixes them, which can shrink the spread between polarisations.", "The onsets share the error of HSE06's gap. In our tests on 56 compounds of Tl, Pb or Bi, HSE06 without spin–orbit coupling missed the measured gap by 0.5 eV on average, and was usually too wide.", "The remaining notes are on the crystal's structure and ground state.", "The ground state's two gaps alone don't show whether spin–orbit coupling has inverted the bands.", "Without spin–orbit coupling, the gap in r²SCAN+rVV10 of a compound of Pb, Bi or Po can be far wider than the real one, as it is in PbTe and Bi₂Te₃.", "With spin–orbit coupling a gap in r²SCAN+rVV10 is usually too narrow, unless the bands are inverted, so it needn't be nearer the real one than the gap without."], "caution": "Some of these results are doubtful; see the notes after them.", "structure": {"cell": {"a": 7.294, "b": 4.188, "c": 7.992, "beta": 107.56}, "sites": [["Tl", "1a", 0, 0, 0], ["Tl", "1e", 0.5, 0.5, 0], ["Y", "1f", 0, 0.5, 0.5], ["Bi", "1g", 0.5, 0, 0.5], ["Se", "2m", 0.23, 0, 0.7089], ["Se", "2n", 0.2551, 0.5, 0.2863]], "relaxed_in": "r²SCAN+rVV10", "starting_structure": "a calculated one from the Alexandria database"}, "values": {"refractive_index_at_long_wavelengths": 3.3, "electronic_permittivity": 10.9, "refractive_index_at_589_nm": 4.11, "refractive_index_at_589_nm_by_polarisation": {"at 6° from a": 3.96, "along b": 4.17, "nearly perpendicular to the ab plane": 4.2}, "birefringence_at_long_wavelengths": 0.13, "birefringence_at_589_nm": 0.24, "abbe_number": null, "onset_of_direct_absorption_at_1_per_μm_eV": 1.72, "onset_above_band_gap_eV": 0.81, "onset_of_direct_absorption_at_10_per_μm_eV": 2.33, "direct_absorption_at_589_nm_per_μm": 6.7, "efficiency_of_an_ideal_solar_cell_0.5_μm_thick_by_direct_absorption_percent": 13.0}, "ground_state": {"method": "r²SCAN+rVV10", "program": "dft", "energy_above_hull_meV_per_atom": 3, "magnetic_order": "none"}, "notes_on_the_results": {"notes": ["Spin–orbit coupling takes much of HSE06's least direct gap, so this spectrum, which lacks it, may be far from the real one.", "Every transition is moved up by 0.18 eV, which makes the least direct gap 1.54 eV, as in HSE06. The band gap in HSE06 is 0.92 eV, and without phonons nothing is absorbed between the two.", "The transition across r²SCAN+rVV10's least direct gap, at Γ, is allowed: its Kane energy 2|p|²/m is 1.43 eV, as a mean over polarisations.", "Some polarisation reaches 1 per μm at 1.59 eV, and at 1.82 eV all of them do, a spread of 0.22 eV. The first polarisation lies at 43° from a and the last at 34° from a, 78° apart.", "Up to 9 eV, the mean ε₂, smoothed by 0.1 eV, has a peak of 21 at 3.0 eV.", "Light of 589 nm lies above the direct gap, so the index there is the real part of a complex one, which we haven't tested and which can change fast with the wavelength. The mean index rises by 0.6917 from 656 to 486 nm, for an Abbe number of 4.5, which doesn't count, since the crystal absorbs at or near those wavelengths.", "Sunlight (AM1.5G) offers 52.1 mA/cm² above the band gap of 0.92 eV, of which a film 500 nm thick on a mirror, with no reflection at its front, absorbs 23.2 by direct transitions. With only the radiative loss of a perfect absorber with that gap, a film's efficiency would be 13.0%. With so indirect a gap a real film also absorbs with a phonon's help, as silicon does, and could be far more efficient.", "Spin–orbit coupling, which is left out, narrows the least direct gap by 0.73 eV, and may move the onsets by as much. The absorption at 589 nm could then be much stronger. A solar cell's efficiency could be far from this one.", "Spin–orbit coupling may invert these bands, which would make this spectrum's edge false."]}, "run_times": {"this_property": ["HSE06 single point with band energies (8 atoms, 72 k-points, bands at 4 k-points): 23 s on 16 vCPUs (AMD EPYC).", "r²SCAN+rVV10 single point with independent-particle optics (8 atoms, 72 k-points, 36-point k-mesh for the optics, 105 bands, k·p interpolation between the k-points): 55 s on 4 vCPUs (Intel Xeon).", "r²SCAN+rVV10 single point with independent-particle optics (8 atoms, 72 k-points, 1 k-point for the optics, 19 empty bands): 24 s on 4 vCPUs (Intel Xeon).", "Together these used 11 vCPU-minutes."]}}